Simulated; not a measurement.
{"formula": "KOsBr6", "space_group": "R-3m", "property": "orbital make-up of the electronic states", "method": {"name": "r²SCAN+rVV10, with Löwdin's projections of the states", "program": "our DFT code", "known_error": "In our tests on 61 crystals, our DFT code and VASP agreed within 0.05 eV on a centre and 1 point on a share nine times in ten, but another choice of orbitals often changes a share by 10 to 60% of itself, and typically moves a centre by 0.1 eV, or by 0.3 for an early metal's d and 0.7 for a metal's p."}, "notes": ["Our DFT code projects the states on free atoms' orbitals, made orthogonal by Löwdin's method, and our own script averages over energy, so counts and shares are approximate.", "A shell's centre is the mean energy of the middle 80% of its filled states, over all its element's atoms, and its marks are the means around their 10% and 90% points. Its count includes its share of the bonds, so a formally empty shell has one too.", "Energies are from the valence-band top, and states are counted down to −12 eV, or −17 for K 3p and Br 4p. A shell may have gaps between its marks, so its centre is a mean and needn't be a level. Weight in a distant band can pull a mark far out, and the centre too.", "The shares of the highest filled and the lowest empty state are means over any states that are degenerate with them. Those within 0.3 eV can differ, since a flatter band nearby can outweigh that state.", "The rest of the states lies in shells that aren't named, such as most elements' outer s, or in no orbital, as between the atoms. Most metals' empty p shells aren't projected on, so their neighbours' counts and shares take in part of that weight.", "These states are calculated without spin–orbit coupling, which would split Br 4p and Os 5d.", "The remaining notes are on the crystal's structure and ground state.", "Without a U, the gap in r²SCAN+rVV10 of a compound with moments on an open d shell can be several times too narrow.", "The magnetic orders were compared without spin–orbit coupling, which is strong on Os, and can change which is lowest.", "r²SCAN+rVV10 can choose the wrong magnetic order, or give one to a crystal that really has none."], "values": {"filled_shells": {"K 3p": {"electrons_per_atom": 6.0, "centre_eV": -12.93, "lower_mark_eV": -13.0, "upper_mark_eV": -12.9}, "Os 5d": {"electrons_per_atom": 6.0, "centre_eV": -3.74, "lower_mark_eV": -4.9, "upper_mark_eV": -0.8}, "Br 4p": {"electrons_per_atom": 5.3, "centre_eV": -2.09, "lower_mark_eV": -4.6, "upper_mark_eV": -0.6}}, "shares_within_0.3_eV_of_the_valence_band_top_percent": {"Br 4p": 92, "Os 5d": 8}, "shares_within_0.3_eV_of_the_conduction_band_bottom_percent": {"Os 5d": 60, "Br 4p": 38, "the rest": 2}, "shares_of_the_highest_filled_state_percent": {"Br 4p": 100}, "shares_of_the_lowest_empty_state_percent": {"Os 5d": 64, "Br 4p": 31, "the rest": 5}}, "structure": {"cell": {"a": 9.944, "c": 8.603}, "sites": [["K", "3a", 0, 0, 0], ["Os", "3b", 0, 0, 0.5], ["Br", "18h", 0.1165, 0.8835, 0.6658]], "relaxed_in": "r²SCAN+rVV10", "starting_structure": "a calculated one, made by putting other elements into a structure from the Materials Project or the Crystallography Open Database and relaxing it with the learned potential PET-OMat"}, "ground_state": {"method": "r²SCAN+rVV10", "program": "our DFT code", "energy_above_hull_meV_per_atom": 23, "magnetic_order": "antiferromagnetic"}, "notes_on_the_results": {"notes": ["The highest energy at which K 3p holds most of the states is −12.87 eV, and the next band begins 7.15 eV above that.", "The remaining notes are on the crystal's structure and ground state.", "The crystal's strongest bonds, judged by their lengths, formed chains before its relaxation, and now form a three-dimensional network.", "The crystal lies 23 meV per atom above another structure of this formula, one from Alexandria in space group C2/c."]}, "run_times": {"this_property": ["Our DFT code, r²SCAN+rVV10 single point with density of states (16 atoms, 4×4×4 k-mesh, 8×8×8 k-mesh for the density of states, spin-polarised): 52 s on 16 vCPUs (Intel Xeon)."]}}